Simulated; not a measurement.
{"formula": "Ti2FeRh5", "space_group": "Pbam", "property": "Bader charges", "method": {"name": "r²SCAN, with Bader's analysis of the density", "program": "our DFT code", "known_error": "In our tests on over 100 crystals, our DFT code's and VASP's mean charges of an element differed by 0.01 e in the median, and by about 0.3 e at most, in perchlorates, where our DFT code's match a calculation with all the electrons."}, "notes": ["Sites are numbered by element in the order of the structure's list, and are given only where an element's atoms differ by 0.05 e or more.", "A Bader charge is not an oxidation state: in a salt it's usually smaller, and in an alloy it also counts how the atoms share the space.", "Our own script averages the atoms' charges, and gives any maximum of the density on a bond between two like atoms of a non-metal or metalloid to those atoms.", "Electrons between the atoms, as in an electride, count as an atom's unless the density has a maximum there.", "The remaining notes are on the crystal's structure and ground state.", "r²SCAN puts the magnetic metals Cr, Fe and Co too low in energy beside many of their compounds, so one that has been made can seem unstable, most of all where that element is among its competing phases.", "r²SCAN can give a metal moments that are too large, or that the real one lacks, and can choose the wrong order."], "structure": {"cell": {"a": 5.341, "b": 10.526, "c": 3.961}, "sites": [["Ti", "4g", 0.1849, 0.3609, 0], ["Fe", "2b", 0, 0, 0.5], ["Rh", "2d", 0, 0.5, 0.5], ["Rh", "4g", 0.1983, 0.111, 0], ["Rh", "4h", 0.0651, 0.7571, 0.5]], "relaxed_in": "r²SCAN", "starting_structure": "a calculated one from the Alexandria database"}, "values": {"mean_charges_e": {"Ti": 1.54, "Fe": 0.58, "Rh": -0.73}, "charges_of_unlike_sites_e": {"Rh1": -0.74, "Rh2": -0.79, "Rh3": -0.67}, "mean_basin_volumes_Å3": {"Ti": 8.9, "Fe": 10.6, "Rh": 16.6}}, "ground_state": {"method": "r²SCAN", "program": "our DFT code", "energy_above_hull_meV_per_atom": 5, "magnetic_order": "antiferromagnetic"}, "run_times": {"this_property": ["Our DFT code, r²SCAN single point with Bader charges (32 atoms, 224 k-points, spin-polarised): 8.9 min on 16 vCPUs (Intel Xeon)."]}}